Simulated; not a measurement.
{"material": "amorphous SiO₂/largely crystalline HfO₂ with an oxide layer of 50% P and 50% Y", "family": "dipole layers between amorphous silica and largely crystalline hafnia", "design": {"dopant": "P", "codopant": "Y", "share": 50}, "added_cations_1e14_per_cm2": {"P": 3.63, "Y": 3.63}, "method": "Learned potentials made this structure. NEP89 quenched the two films, and PET-MAD relaxed them, and then, with every mass set to 25 u, melted the middle of the stack at 5000 K, held it at 3200 K for 4.5 ps, cooled it to 1400 K in 9 ps and then to 100 K, and relaxed it. r²SCAN at 500 eV (PAW, Γ point, dipole correction) then relaxed it for up to 12 steps, towards 0.12 eV/Å. Atoms tagged 0 stayed where the potentials put them, and those tagged 2 moved as one body. A threshold shift is the vacuum step of a blank, which is the same stack with a layer of HfO₂, less this stack's. In trials with P alone, no chain of bonds joined the silica to the hafnia in 3 of 16 cells. The shift of such a cell is that of two separate faces with the oxide between them, and not of a bonded gate stack.", "check_against_measurements": "This method missed its check: for six elements, differences between mean shifts were 0.32 V off, where 0.25 was allowed and predicting no change gives 0.44. That supports a large change's direction, and not its size. The other quantities are unchecked. No measured shift was compared for P. Measured with Y alone, in other stacks: −0.14 V for 0.1 nm of its oxide, and −0.22 V for 0.7 nm (Zheng et al., IEEE Transactions on Electron Devices, 2022).", "limits": "There is no silicon channel, gate metal or fixed charge, and the layer was put at the interface by hand. The potentials have no explicit long-range electrostatics. PET-MAD's energies favour large dipoles more than r²SCAN's do, so it probably exaggerates differences between layers. The slab's free faces can set its gap.", "note": "This is one small glass. Its step scatters by about 0.8 V from glass to glass, so only the mean of many is a prediction. A state's shares are as the DFT code divides it among the atoms, and another division would give other shares.", "caution": "Some of these results are doubtful; see the notes after them.", "zero_of_the_shifts": "The blank only adds HfO₂ to HfO₂, which should shift nothing, yet its vacuum step lies 0.26 ± 0.05 V from that of the stack with no layer, for an unknown cause. So the zero of these shifts is unsure by about that much, and those from the blank were mostly more negative than the measured ones.", "threshold_shift_of_all_cells_V": {"mean": -0.352, "standard_error": 0.103, "cells": 126, "mean_from_the_stack_with_no_layer": -0.091}, "r2SCAN": {"vacuum_step_hafnia_less_silica_eV": -1.25, "slab_gap_eV": 4.246, "highest_filled_state_shares": {"O": 0.96, "Si": 0.0, "Hf": 0.04, "P": 0.0, "Y": 0.0}, "lowest_empty_state_shares": {"O": 0.39, "Si": 0.0, "Hf": 0.61, "P": 0.0, "Y": 0.0}, "threshold_shift_V": 0.079, "largest_force_left_eV_per_angstrom": 0.155, "dopants": {"P": {"effective_coordination_number": 3.96, "oxygen_bond_angstrom": 1.538, "share_of_its_oxygens_on_Si": 0.06, "share_of_its_oxygens_on_Hf": 0.69}, "Y": {"effective_coordination_number": 5.13, "oxygen_bond_angstrom": 2.252, "share_of_its_oxygens_on_Si": 0.24, "share_of_its_oxygens_on_Hf": 0.62}}, "Si_O_Si_bridges": 45, "oxygens_on_one_Si": 6, "O_O_bonds": 0}, "structure_from_the_learned_potentials": {"cell_angstrom": [10.5, 10.5, 30.0], "elements": "O O O O O Si Si O O O O O O O Si O O Si O O O Si Si Si Si O O Si O O O Si O Si O O O O O O O Si O O O Si O Si O O Si Si O O Si O Si O O Si Si O O O Si O Si O O Si O Si Hf Hf Hf Hf Hf O O O O Hf O O Hf O Hf Hf Hf O O O O Hf O Hf O O O O O O O O O O O O O O O Hf Hf O Hf O Hf O O O Hf O Hf O O O O Hf O Hf O Hf Hf Hf O O O O O O O O O Hf O O P O O P Y P O Y O O P Y Y O O O O O O O O O", "tags": "111011110011111000011110100010110000011011011000010000010010110001100001212121212122212122111222111222212211211212212212111122111111212212212211111111111111111111111111", "positions_angstrom": [[3.297, 2.738, 14.485], [2.526, 7.869, 10.746], [3.317, 5.401, 11.838], [6.349, 4.383, 5.863], [7.099, 8.805, 9.581], [3.497, 7.044, 11.81], [2.173, 4.248, 11.692], [5.019, 7.39, 11.376], [3.03, 7.819, 6.216], [0.044, 4.913, 8.594], [10.292, 0.164, 10.203], [9.131, 5.634, 14.626], [8.681, 9.404, 11.918], [6.044, 5.086, 11.756], [4.445, 1.804, 13.735], [4.617, 9.996, 6.384], [5.6, 1.878, 5.87], [1.66, 4.864, 8.65], [2.139, 3.711, 7.618], [3.266, 7.411, 13.358], [7.685, 7.067, 11.45], [7.916, 2.65, 10.77], [2.5, 9.04, 9.576], [7.954, 4.515, 6.128], [6.264, 6.452, 10.943], [3.749, 8.804, 8.564], [10.024, 2.492, 7.549], [2.183, 3.877, 5.997], [6.568, 2.953, 9.952], [4.959, 3.397, 7.943], [10.118, 1.141, 12.706], [3.23, 1.312, 11.112], [3.728, 3.622, 5.567], [8.817, 10.15, 6.264], [9.662, 0.844, 5.532], [1.021, 2.878, 5.402], [1.15, 9.013, 8.562], [7.921, 3.393, 12.204], [6.334, 6.37, 9.322], [2.187, 6.271, 8.055], [1.921, 4.423, 10.13], [6.548, 3.976, 12.79], [5.723, 0.973, 8.342], [9.581, 8.224, 9.819], [2.63, 0.002, 10.352], [6.803, 7.678, 8.414], [1.872, 5.429, 5.588], [10.202, 9.527, 9.046], [5.679, 7.827, 7.246], [5.148, 0.854, 14.794], [5.149, 3.364, 6.315], [10.038, 2.383, 5.921], [9.385, 9.998, 7.765], [8.171, 4.303, 7.743], [5.798, 0.552, 6.76], [4.099, 2.144, 10.056], [9.48, 3.697, 8.491], [8.848, 3.365, 5.381], [8.013, 1.086, 11.011], [4.233, 8.568, 7.05], [8.252, 8.399, 10.727], [9.195, 3.195, 9.972], [7.244, 10.468, 6.38], [8.555, 5.945, 5.611], [9.135, 7.288, 6.33], [5.433, 2.875, 13.018], [5.354, 2.353, 9.09], [8.223, 7.359, 7.689], [0.26, 7.228, 6.508], [1.817, 6.752, 6.544], [8.934, 8.699, 5.529], [9.366, 0.355, 11.558], [0.862, 1.332, 24.182], [2.816, 4.67, 20.225], [3.456, 3.082, 23.098], [9.555, 8.566, 20.268], [8.704, 6.582, 23.074], [4.686, 4.103, 19.289], [2.34, 4.831, 22.802], [0.43, 6.2, 16.489], [7.585, 4.833, 22.79], [6.015, 4.736, 17.943], [4.827, 3.086, 24.571], [7.269, 10.076, 24.608], [6.121, 1.33, 24.194], [0.434, 10.298, 20.322], [3.457, 6.584, 23.095], [1.357, 1.501, 20.889], [8.702, 10.082, 23.073], [2.013, 3.08, 24.619], [1.125, 5.915, 20.13], [2.834, 5.718, 15.385], [7.198, 3.103, 18.14], [6.122, 4.832, 24.191], [10.071, 3.082, 24.549], [0.866, 4.83, 24.184], [4.906, 5.029, 16.406], [8.971, 2.532, 16.473], [3.202, 10.034, 20.918], [4.866, 1.338, 22.612], [4.867, 8.332, 22.611], [7.27, 6.582, 24.605], [2.012, 6.582, 24.611], [2.909, 7.87, 18.718], [7.586, 8.331, 22.787], [10.113, 1.335, 22.593], [9.822, 4.788, 18.454], [8.605, 3.156, 20.932], [10.114, 8.336, 22.594], [8.098, 8.487, 18.715], [8.394, 10.092, 20.985], [6.123, 8.33, 24.189], [9.881, 4.787, 20.445], [7.27, 3.083, 24.607], [0.865, 8.333, 24.182], [2.446, 4.766, 18.165], [3.455, 10.085, 23.094], [4.826, 10.085, 24.566], [6.885, 4.538, 14.274], [2.011, 10.083, 24.615], [3.095, 3.904, 16.27], [9.033, 6.649, 20.875], [7.742, 1.392, 20.432], [0.252, 8.198, 18.73], [10.072, 6.583, 24.549], [4.826, 6.584, 24.571], [3.284, 2.802, 20.971], [4.036, 8.328, 20.378], [4.289, 2.36, 17.187], [1.33, 6.584, 18.245], [5.919, 1.351, 19.94], [9.834, 4.488, 16.538], [8.703, 3.083, 23.074], [4.177, 1.921, 19.189], [2.338, 1.334, 22.799], [10.114, 4.83, 22.596], [8.709, 1.246, 18.64], [2.341, 8.336, 22.801], [4.864, 4.837, 22.611], [3.602, 6.447, 20.953], [10.07, 10.088, 24.548], [7.585, 1.332, 22.796], [2.068, 0.243, 14.198], [5.113, 0.161, 16.639], [2.28, 2.55, 11.773], [1.325, 8.418, 14.895], [7.981, 1.94, 17.469], [1.009, 3.586, 15.748], [6.784, 6.916, 14.873], [7.635, 5.681, 15.026], [1.086, 2.218, 13.84], [2.08, 9.682, 15.277], [7.74, 5.166, 16.497], [1.106, 6.347, 14.348], [4.083, 0.013, 18.312], [3.592, 9.24, 15.688], [6.64, 8.165, 18.466], [1.833, 9.916, 18.579], [4.474, 7.117, 15.186], [2.132, 1.542, 19.082], [1.456, 10.297, 16.532], [6.038, 8.779, 17.168], [0.88, 3.419, 20.629], [6.396, 6.635, 18.427], [5.847, 8.662, 19.692], [1.12, 4.48, 12.889], [4.006, 0.876, 12.451], [6.988, 0.958, 16.862]]}, "structure_after_r2SCAN": {"cell_angstrom": [10.5, 10.5, 30.0], "elements": "O O O O O Si Si O O O O O O O Si O O Si O O O Si Si Si Si O O Si O O O Si O Si O O O O O O O Si O O O Si O Si O O Si Si O O Si O Si O O Si Si O O O Si O Si O O Si O Si Hf Hf Hf Hf Hf O O O O Hf O O Hf O Hf Hf Hf O O O O Hf O Hf O O O O O O O O O O O O O O O Hf Hf O Hf O Hf O O O Hf O Hf O O O O Hf O Hf O Hf Hf Hf O O O O O O O O O Hf O O P O O P Y P O Y O O P Y Y O O O O O O O O O", "tags": "111011110011111000011110100010110000011011011000010000010010110001100001212121212122212122111222111222212211211212212212111122111111212212212211111111111111111111111111", "positions_angstrom": [[3.098, 2.822, 14.416], [2.491, 8.012, 10.816], [3.034, 5.609, 12.096], [6.349, 4.383, 5.863], [7.068, 8.796, 9.579], [3.522, 7.187, 11.828], [2.043, 4.356, 11.708], [4.925, 7.3, 11.035], [3.03, 7.819, 6.216], [0.044, 4.913, 8.594], [10.244, 0.162, 10.2], [8.822, 5.51, 14.628], [8.616, 9.375, 11.899], [5.894, 5.047, 11.685], [4.221, 1.83, 13.709], [4.617, 9.996, 6.384], [5.6, 1.878, 5.87], [1.66, 4.864, 8.65], [2.139, 3.711, 7.618], [3.771, 7.716, 13.308], [7.617, 7.02, 11.417], [7.887, 2.659, 10.764], [2.496, 9.089, 9.568], [7.954, 4.515, 6.128], [6.22, 6.379, 10.839], [3.749, 8.804, 8.564], [10.024, 2.492, 7.549], [2.183, 3.877, 5.997], [6.57, 2.978, 9.911], [4.959, 3.397, 7.943], [10.001, 1.121, 12.68], [3.114, 1.384, 11.073], [3.728, 3.622, 5.567], [8.817, 10.15, 6.264], [9.662, 0.844, 5.532], [1.021, 2.878, 5.402], [1.15, 9.013, 8.562], [7.79, 3.386, 12.212], [6.42, 6.294, 9.234], [2.187, 6.271, 8.055], [2.062, 4.558, 10.126], [6.366, 3.927, 12.731], [5.723, 0.973, 8.342], [9.562, 8.22, 9.82], [2.561, 0.102, 10.24], [6.803, 7.678, 8.414], [1.872, 5.429, 5.588], [10.202, 9.527, 9.046], [5.679, 7.827, 7.246], [4.856, 0.87, 14.795], [5.149, 3.364, 6.315], [10.038, 2.383, 5.921], [9.385, 9.998, 7.765], [8.171, 4.303, 7.743], [5.798, 0.552, 6.76], [4.128, 2.158, 10.108], [9.48, 3.697, 8.491], [8.848, 3.365, 5.381], [7.953, 1.087, 10.976], [4.233, 8.568, 7.05], [8.214, 8.358, 10.712], [9.183, 3.208, 9.986], [7.244, 10.468, 6.38], [8.555, 5.945, 5.611], [9.135, 7.288, 6.33], [5.268, 2.793, 12.913], [5.346, 2.352, 9.092], [8.223, 7.359, 7.689], [0.26, 7.228, 6.508], [1.817, 6.752, 6.544], [8.934, 8.699, 5.529], [9.281, 0.325, 11.527], [0.336, 1.244, 24.153], [2.394, 4.593, 20.202], [2.93, 2.994, 23.068], [9.066, 8.477, 20.268], [8.179, 6.494, 23.045], [4.255, 4.021, 19.247], [1.814, 4.743, 22.772], [0.089, 6.145, 16.44], [7.059, 4.745, 22.76], [5.647, 4.656, 17.982], [4.301, 2.998, 24.541], [6.743, 9.988, 24.578], [5.595, 1.242, 24.164], [-0.054, 10.185, 20.31], [2.931, 6.496, 23.065], [0.873, 1.384, 20.843], [8.177, 9.994, 23.044], [1.488, 2.992, 24.589], [0.696, 5.799, 20.162], [2.549, 5.709, 15.242], [6.838, 3.037, 18.168], [5.596, 4.744, 24.161], [9.545, 2.994, 24.52], [0.34, 4.742, 24.155], [4.571, 4.962, 16.436], [8.637, 2.455, 16.521], [2.7, 9.956, 20.883], [4.34, 1.25, 22.582], [4.341, 8.244, 22.581], [6.744, 6.494, 24.576], [1.486, 6.494, 24.582], [2.444, 7.774, 18.729], [7.06, 8.243, 22.757], [9.588, 1.247, 22.563], [9.502, 4.783, 18.417], [8.112, 3.089, 20.904], [9.588, 8.248, 22.565], [7.642, 8.438, 18.695], [7.896, 10.007, 20.964], [5.597, 8.242, 24.16], [9.439, 4.694, 20.431], [6.744, 2.995, 24.578], [0.34, 8.245, 24.152], [2.037, 4.708, 18.123], [2.929, 9.997, 23.064], [4.3, 9.997, 24.536], [6.561, 4.508, 14.235], [1.485, 9.995, 24.585], [2.771, 3.94, 16.217], [8.543, 6.543, 20.855], [7.267, 1.313, 20.412], [-0.223, 8.074, 18.77], [9.546, 6.495, 24.519], [4.3, 6.496, 24.541], [2.813, 2.711, 20.927], [3.572, 8.252, 20.369], [3.88, 2.266, 17.146], [0.855, 6.495, 18.267], [5.456, 1.286, 19.882], [9.502, 4.399, 16.516], [8.177, 2.995, 23.045], [3.693, 1.825, 19.151], [1.812, 1.246, 22.77], [9.588, 4.742, 22.567], [8.315, 1.154, 18.664], [1.815, 8.248, 22.771], [4.338, 4.749, 22.582], [3.149, 6.369, 20.933], [9.544, 10.0, 24.518], [7.059, 1.244, 22.766], [1.737, 0.329, 14.472], [4.701, 0.162, 16.621], [2.174, 2.651, 11.697], [1.263, 8.302, 14.4], [7.613, 1.867, 17.49], [0.691, 3.585, 15.642], [6.558, 6.875, 14.925], [7.329, 5.6, 15.038], [0.91, 2.245, 13.765], [1.755, 9.505, 15.213], [7.405, 5.048, 16.494], [0.695, 6.21, 14.318], [3.608, -0.056, 18.267], [3.256, 9.206, 15.712], [6.191, 8.105, 18.44], [1.356, 9.795, 18.542], [4.261, 7.147, 15.246], [1.637, 1.436, 19.029], [0.902, 9.629, 16.475], [5.603, 8.704, 17.137], [0.392, 3.296, 20.616], [5.979, 6.569, 18.41], [5.373, 8.59, 19.654], [0.844, 4.47, 12.781], [3.687, 0.871, 12.488], [6.611, 0.909, 16.868]]}, "notes_on_the_results": {"known_limit": "The melt's height was fixed by an assumed volume for each oxide, mostly near its crystal's, so the added thickness largely repeats that input, and says little about which volumes suit a glass. Also, the blank's own HfO₂ opens about two Si–O–Si bridges a cell, and leaves about four more oxygens on one Si, so a gain in bridges against the blank needn't mean that a layer makes any. "}, "run_times": ["melt and quench of 2 cells with the learned potential PET-MAD, 64 runs (168 atoms): 2,067 to 4,628 s each on 4 vCPUs (AMD EPYC, Intel Xeon).", "r²SCAN relaxation, 128 runs (168 atoms): 126 to 1,154 s each on 16 vCPUs (AMD EPYC, Intel Xeon).", "HSE06 single point, 4 runs (168 atoms): 426 to 1,003 s each on 16 vCPUs (AMD EPYC, Intel Xeon)."]}